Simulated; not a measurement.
{"formula": "La3Co7Ni2", "space_group": "R-3m", "property": "relaxed structure and formation energy", "method": {"name": "r²SCAN", "program": "dft", "known_error": "On magnetic metals in our tests, it missed measured formation enthalpies by 0.08 eV per atom and volumes by 2% on average. Its competing phases and elements may have used any of our builds. Put on one zero, their energies agreed within 0.13 meV per atom in nine of ten, but about one magnetic run in fifty ended in another state."}, "notes": ["A learned potential took the relaxation's first steps, and DFT finished it. No distortion of lower symmetry was looked for, except any that an order of spins or orbitals brings, so the crystal may be unstable against one.", "The hull is built from a list of measured and predicted phases of these elements, in the same method. Most of those were relaxed by a learned potential and then loosely by DFT, which in a few left the potential's cell as it was.", "In our tests the cohesive energies of 22 transition metals missed by 0.4 eV per atom on average, and a compound carries its elements' errors in proportion.", "The states at the Fermi level are averaged over about 0.1 eV.", "A label such as La1 counts that element's sites, in the structure's order.", "The formation energy is relative to double hcp La, ferromagnetic fcc Co (lower in r²SCAN than its usual form) and ferromagnetic fcc Ni.", "Our list of phases has no other structure of this formula, so none was compared.", "r²SCAN puts the magnetic metals Cr, Fe and Co too low in energy beside many of their compounds, so one that has been made can seem unstable, most of all where that element is among its competing phases. In our tests, the formation energies of CoSb, Co₂P, Zr₂Co, HfCo₂, FeGe, FeSi and Cr₃Si lay about 0.1 to 0.2 eV per atom above measured ones, but those of Pt's alloys with Cr or Fe (CrPt₃, FePt, FePt₃ and Fe₃Pt) lay about as far below.", "r²SCAN can give a metal moments that are too large, or that the real one lacks, and can choose the wrong order."], "caution": "Some of these results are doubtful; see the notes after them.", "structure": {"cell": {"a": 4.961, "c": 26.265}, "sites": [["La", "3a", 0, 0, 0], ["La", "6c", 0, 0, 0.138], ["Co", "3b", 0, 0, 0.5], ["Co", "18h", 0.1654, 0.8346, 0.4114], ["Ni", "6c", 0, 0, 0.3325]], "relaxed_in": "r²SCAN", "before_relaxation": {"source": "a calculated one from the Alexandria database", "space_group": "R-3m", "cell": {"a": 5.012, "c": 25.567}, "sites": [["La", "3a", 0, 0, 0], ["La", "6c", 0, 0, 0.1388], ["Co", "3b", 0, 0, 0.5], ["Co", "18h", 0.165, 0.835, 0.4126], ["Ni", "6c", 0, 0, 0.3325]]}}, "values": {"formation_energy_eV_per_atom": -0.011, "energy_above_hull_meV_per_atom": 90, "cohesive_energy_eV_per_atom": 4.53, "band_gap_eV": 0.0, "states_at_fermi_level_per_eV_per_atom": 0.32, "unenhanced_sommerfeld_coefficient_mJ_per_K2_per_mol_of_atoms": 0.75, "density_g_per_cm3": 8.42, "volume_Å3_per_atom": 15.55, "magnetic_order": "ferrimagnetic", "kind_of_order_is_decided_in_this_method": false, "net_moment_μB_per_formula_unit": 1.86, "dimensions_of_bonding": 3, "is_polar": false, "nearest_neighbours_Å": {"Co–Co": 2.46, "Co–Ni": 2.49, "La–Ni": 2.86, "La–Co": 2.94}, "neighbours": {"La1": "6 Ni at 2.86 Å, 12 Co at 3.22 Å and 2 La at 3.62 Å", "La2": "12 Co (6 at 2.94, 3 at 2.96 and 3 at 3.40 Å) and 4 La (3 at 3.24 and 1 at 3.62 Å)", "Co1": "6 Co at 2.73 Å and 6 La at 2.96 Å [icosahedron]", "Co2": "5 Co (2 at 2.46, 2 at 2.50 and 1 at 2.73 Å), 2 Ni at 2.49 and 2.51 Å and 5 La (2 at 2.94, 2 at 3.22 and 1 at 3.40 Å) [icosahedron]", "Ni": "6 Co (3 at 2.49 and 3 at 2.51 Å), 3 La at 2.86 Å and 3 Ni at 2.86 Å"}, "lowest_mixture_of_other_formulas": [{"formula": "LaCo13", "space_group": "Fm-3c", "share_of_atoms": 0.467, "formation_energy_eV_per_atom": -0.012, "structure_is_from": "the Materials Project"}, {"formula": "LaNi", "space_group": "Cmcm", "share_of_atoms": 0.333, "formation_energy_eV_per_atom": -0.264, "structure_is_from": "the Materials Project"}, {"formula": "LaCo3", "space_group": "R-3m", "share_of_atoms": 0.2, "formation_energy_eV_per_atom": -0.036, "structure_is_from": "Alexandria"}], "energy_above_that_mixture_meV_per_atom": 90}, "notes_on_the_results": {"notes": ["The magnetic order is undecided, since most of the net moment is that of Co spins, alone or in chains or layers, on which the other spins' couplings largely cancel, and no order was obtained that differs only in that these alternate.", "In its magnetic order, a distortion shifts atoms by up to 0.01 Å, which is averaged out in the structure that is given."]}, "run_times": {"relaxation_and_ground_state": ["The learned potential PET-OMat, first guess at the structure, which DFT may not use (12 atoms): 11 s on 4 vCPUs (AMD EPYC).", "r²SCAN single point, 7 runs (12 atoms): from 18 s (196 k-points, light settings) to 52 s (196 k-points, spin-polarised, light settings) on 4 vCPUs (Intel Xeon), summing to 4.2 min.", "r²SCAN single point, 17 runs (spin-polarised): from 9 s (12 atoms, 196 k-points, light settings) to 75 s (24 atoms, 128 k-points, light settings) on 16 vCPUs, summing to 11 min.", "r²SCAN relaxation, 4 runs (12 atoms, spin-polarised): from 40 s (256 k-points, 7 steps) to 84 s (256 k-points, 8 steps) on 16 vCPUs (Intel Xeon), summing to 3.7 min.", "r²SCAN single point (12 atoms, 196 k-points, spin-polarised, light settings): 99 s on 4 vCPUs (Intel Xeon).", "r²SCAN single point with band energies (12 atoms, 500 k-points, bands at 150 k-points, spin-polarised): 74 s on 16 vCPUs (Intel Xeon).", "Together these used 4.7 vCPU-hours."]}}